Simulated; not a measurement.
{"formula": "Y2FeNi3Ge4", "space_group": "P-4m2", "property": "magnetic ground state among collinear orders", "method": {"name": "r²SCAN", "program": "dft", "known_error": "On metals of V to Ni other than oxides and halides in our tests, it told rightly whether a magnet has a net moment or is an antiferromagnet in 82 of 96, made strong magnets' net moments 14% too large on average, and gave moments to 13 of 22 that have no magnetic order. Its competing phases and elements may have used any of our builds. Put on one zero, their energies agreed within 0.13 meV per atom in nine of ten, but about one magnetic run in fifty ended in another state."}, "notes": ["The moments are spins alone, and a site's is that within a sphere whose radius is about 0.4 of its atom's shortest bond.", "r²SCAN puts the magnetic metals Cr, Fe and Co too low in energy beside many of their compounds, so one that has been made can seem unstable, most of all where that element is among its competing phases.", "Plain r²SCAN's moments in the antiferromagnetic metals that we tested were about right where the measured ones are large, but 1 to 2 μB too high where those are about 2 μB or less. Plain r²SCAN also gives moments, small or large, to many metals that have no magnetic order."], "caution": "Some of these results are doubtful; see the notes after them.", "values": {"magnetic_order": "antiferromagnetic", "kind_of_order_is_decided_in_this_method": true, "net_moment_μB_per_formula_unit": 0.0, "site_moments_μB": {"Fe": [2.67, -2.67]}, "list_of_orders": [{"order": "the ground state's order (spins opposed in all of the Fe–Fe pairs at 4.03 Å and none at 9.85 Å)", "energy_meV_per_magnetic_atom": -9.8}, {"order": "parallel spins", "energy_meV_per_magnetic_atom": 0}, {"order": "spins opposed in none of the Fe–Fe pairs at 4.03 Å and half at 9.85 Å", "energy_meV_per_magnetic_atom": 12.1}, {"order": "spins opposed in all of the Fe–Fe pairs at 4.03 Å and all at 9.85 Å", "energy_meV_per_magnetic_atom": 17.1}]}, "structure": {"cell": {"a": 4.037, "c": 9.815}, "sites": [["Y", "2g", 0, 0.5, 0.253], ["Fe", "1a", 0, 0, 0], ["Ni", "1b", 0.5, 0.5, 0], ["Ni", "2g", 0, 0.5, 0.6243], ["Ge", "1c", 0.5, 0.5, 0.5], ["Ge", "1d", 0, 0, 0.5], ["Ge", "2g", 0, 0.5, 0.8641]], "relaxed_in": "r²SCAN", "starting_structure": "a calculated one from the Alexandria database"}, "ground_state": {"method": "r²SCAN", "program": "dft", "energy_above_hull_meV_per_atom": 20}, "notes_on_the_results": {"notes": ["By their coarse meshes of k-points, the list's energies can be several meV off.", "Spins are opposed in all of the Fe–Fe pairs at 4.04 Å and in none at 5.71 Å. The spins form alternating (110) layers, 2.9 Å apart.", "This is the lowest state found from eight collinear starts. The list's distances and energies, per Fe, are from rougher runs with fewer k-points, on the structure relaxed from parallel spins. With the two compared states relaxed and with the full k-points, this state lies 21 meV per Fe below parallel spins. The list leaves out further states, from +20 up."]}}